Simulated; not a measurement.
{"formula": "CdTe", "space_group": "F-43m", "property": "dielectric response", "method": {"name": "r²SCAN perturbation theory for the field, and r²SCAN+rVV10 finite displacements for the vibrations, at 0 K", "program": "dft", "known_error": "In our tests against measurements, in r²SCAN, electronic permittivities of main-group and closed-shell compounds were typically 4% too high (65 crystals), and static ones under 20 were 4% off (85, mostly measured at room temperature)."}, "notes": ["In our tests on crystals that have gaps under 1.5 eV and no Pb or Bi, the electronic permittivity was up to 40% off.", "The indices and the reflectance, at normal incidence, hold well below the gap and above the vibrations, and the polarisability is by Clausius and Mossotti's relation.", "The listed frequencies are harmonic, at Γ and transverse, with each degenerate set given once. Stability away from Γ wasn't calculated.", "The static permittivity is for a cell that keeps its shape, so it leaves out any part from a piezoelectric strain.", "The values leave out spin–orbit coupling.", "The remaining notes are on the crystal's structure and ground state.", "Without spin–orbit coupling, a narrow gap in r²SCAN+rVV10 of a compound of Sb, Te, Hg or Tl can be too wide as well as too narrow.", "With spin–orbit coupling a gap in r²SCAN+rVV10 is usually too narrow, so it needn't be nearer the real one than the gap without."], "structure": {"cell": {"a": 6.52}, "sites": [["Cd", "4a", 0, 0, 0], ["Te", "4c", 0.25, 0.25, 0.25]], "relaxed_in": "r²SCAN+rVV10", "starting_structure": "a measured one from the Crystallography Open Database"}, "values": {"static_permittivity": 10.5, "electronic_permittivity": 7.49, "ionic_permittivity": 2.97, "refractive_index": 2.74, "principal_refractive_indices": [2.736, 2.736, 2.736], "birefringence": 0.0, "reflectance_below_the_gap": 0.216, "electronic_polarisability_Å3_per_formula_unit": 11.3, "static_permittivity_tensor": [[10.5, 0, 0], [0, 10.5, 0], [0, 0, 10.5]], "electronic_permittivity_tensor": [[7.49, 0, 0], [0, 7.49, 0], [0, 0, 7.49]], "born_charges_e": [{"site": "Cd", "mean": 2.22}, {"site": "Te", "mean": -2.22}], "infrared_active_frequencies_cm-1": [140], "permittivity_that_each_adds": [2.97], "other_optical_frequencies_cm-1": [], "highest_polar_longitudinal_frequency_cm-1": 166}, "measured": ["The measured highest Raman-active phonon that isn't an LO mode is 141 cm⁻¹, at room temperature, by Raman scattering, on a film (Kosyak et al., Journal of Alloys and Compounds, 2016).", "The measured static permittivity is 10.31, extrapolated to 0 K, by low-frequency capacitance measurements (Strzalkowski et al., Applied Physics Letters, 1976).", "The measured electronic permittivity is 7.21, at 300 K (quoted by Skelton et al., arXiv:2005.00277, 2020).", "The measured refractive index is 2.672, for light of 10 μm, at 300 K (quoted by Durvasula and Murarka, GACIAC HB-84-01, 1984).", "A measured frequency includes anharmonicity, which a harmonic one leaves out, and a mode that the measurement doesn't see can lie higher.", "A static permittivity can change greatly with temperature where a phonon is soft.", "An index that is measured with visible or near-infrared light lies above its long-wavelength limit, and the more so the nearer the light is to the gap.", "Measured: electronic permittivity 7.3 (single crystal, 293 K, polished on pitch, infrared reflectivity).", "Measured: electronic permittivity 7.1.", "Measured: electronic permittivity 7.19 (sphalerite).", "Measured: highest zone-centre phonon 141 cm⁻¹ (Raman scattering).", "Measured: refractive index 2.6 (zincblende, infrared).", "Measured: refractive index 2.74 (single crystal, average index).", "Measured: refractive index 2.67 (infrared).", "Measured: static permittivity 10.2 (zincblende, 300 K).", "Measured: static permittivity 10.4 (zincblende).", "Measured: static permittivity 10.6 (297 K, from infrared measurement).", "Measured: zone-centre LO phonon 21.2 meV (300 K).", "Measured: zone-centre LO phonon 167 cm⁻¹ (single crystal, 293 K, polished on pitch, infrared reflectivity).", "Measured: zone-centre LO phonon 168 cm⁻¹ (zincblende, 300 K, FIR reflectivity and Raman)."], "ground_state": {"method": "r²SCAN+rVV10", "program": "dft", "energy_above_hull_meV_per_atom": 0, "magnetic_order": "none"}, "notes_on_the_results": {"notes": ["The ions' part of the static permittivity comes from the vibration at 140 cm⁻¹, whose kinetic energy is 53% Cd and 47% Te."]}, "run_times": {"this_property": ["r²SCAN+rVV10 finite-difference Γ-point phonons with their ground state (2 atoms, 7×7×7 k-mesh): 24 s on 4 vCPUs (Intel Xeon).", "r²SCAN DFPT permittivity and Born charges with their ground state (2 atoms, 7×7×7 k-mesh, 10×10×10 k-mesh for the field's response in a reduced basis): 59 s on 4 vCPUs (Intel Xeon).", "Together these used 5.5 vCPU-minutes."]}}